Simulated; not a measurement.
{"formula": "LaV3O9", "space_group": "C222_1", "property": "Seebeck coefficient against doping and temperature", "of": {"carriers": "holes"}, "method": {"name": "Boltzmann equation at a constant relaxation time, on r²SCAN's bands with spin–orbit coupling", "program": "The DFT code and BoltzTraP2 26.3.1", "known_error": "In our only tests with gaps over 1 eV in r²SCAN, on three oxides and TiCoSb, whose gaps reach 2.2 eV, it fell short of all 14 measured coefficients, typically by a third."}, "notes": ["BoltzTraP2 interpolated the bands from 52 k-points that symmetry leaves distinct, and misses further points near the edges by about 2 meV.", "Each mass is that of one parabolic band with as many holes and the same conductivity or Seebeck coefficient.", "While one sign of carrier conducts, the coefficient depends on how the relaxation time changes with energy, and not on its length. The second set of values has scattering in proportion to the density of states, which in doped crystals missed measurements by more, nearly always falling short, and sometimes had the wrong sign.", "The highest power factor is sought among the dopings of 10¹⁷ to 10²¹ per cm³ that give the coefficient the carriers' own sign, and leave the Fermi level within 0.5 eV of the gap.", "Doping only moves the Fermi level in the static crystal's bands, which is crude at 10²¹ per cm³. Phonon drag and polarons are left out, and whether the crystal can be so doped or so heated isn't calculated.", "The remaining notes are on the crystal's structure and ground state.", "In our tests on thirteen oxides of pentavalent V, the gap in r²SCAN was from 13% narrower than the measured one to 30% wider, and more often wider."], "caution": "Some of these results are doubtful; see the notes after them.", "values": {"net_doping_per_cm3": [1e+18, 1e+19, 1e+20, 1e+21], "seebeck_coefficient_microvolt_per_K": {"300 K": [714, 516, 318, 127], "600 K": [763, 564, 365, 163], "900 K": [782, 583, 384, 182]}, "seebeck_coefficient_with_scattering_by_density_of_states_microvolt_per_K": {"300 K": [674, 476, 284, 112], "600 K": [742, 543, 345, 147], "900 K": [766, 567, 369, 166]}, "seebeck_coefficient_by_axis_microvolt_per_K": {"a": {"300 K": [714, 515, 318, 126], "600 K": [760, 561, 363, 160], "900 K": [776, 578, 379, 175]}, "b": {"300 K": [717, 519, 321, 130], "600 K": [767, 568, 370, 168], "900 K": [787, 589, 390, 188]}, "c": {"300 K": [626, 427, 231, 59], "600 K": [721, 524, 328, 154], "900 K": [841, 644, 448, 280]}}, "conductivity_over_relaxation_time_1e18_per_ohm_m_s": {"300 K": [0.0082, 0.082, 0.82, 7.8], "600 K": [0.007, 0.07, 0.69, 6.5], "900 K": [0.0056, 0.056, 0.55, 5.1]}, "conductivity_over_relaxation_time_by_axis_1e18_per_ohm_m_s": {"a": {"300 K": [0.014, 0.14, 1.4, 13], "600 K": [0.012, 0.12, 1.2, 11], "900 K": [0.0091, 0.091, 0.9, 8.2]}, "b": {"300 K": [0.011, 0.1, 1.0, 10], "600 K": [0.0091, 0.091, 0.91, 8.6], "900 K": [0.0075, 0.075, 0.74, 6.9]}, "c": {"300 K": [0.00029, 0.0029, 0.026, 0.13], "600 K": [0.00014, 0.0014, 0.013, 0.1], "900 K": [0.00011, 0.0011, 0.011, 0.1]}}, "fermi_level_below_the_valence_band_top_eV": {"300 K": [-0.15, -0.09, -0.03, 0.05], "600 K": [-0.35, -0.24, -0.11, 0.02], "900 K": [-0.58, -0.4, -0.22, -0.02]}, "conductivity_mass_in_electron_masses": {"300 K": [3.4, 3.4, 3.4, 3.6], "600 K": [4.0, 4.0, 4.1, 4.4], "900 K": [5.1, 5.1, 5.1, 5.6]}, "seebeck_mass_in_electron_masses": {"300 K": [5.5, 5.5, 5.5, 4.9], "600 K": [4.0, 4.0, 4.0, 3.5], "900 K": [3.1, 3.1, 3.1, 2.7]}, "highest_power_factor_over_relaxation_time_1e10_W_per_m_K2_s": {"300 K": 14, "600 K": 18, "900 K": 17}, "doping_at_that_power_factor_per_cm3": {"300 K": 6e+20, "600 K": 7e+20, "900 K": 8e+20}, "seebeck_coefficient_at_that_power_factor_microvolt_per_K": {"300 K": 168, "600 K": 191, "900 K": 199}, "gap_of_these_bands_eV": 2.96}, "structure": {"cell": {"a": 9.054, "b": 11.967, "c": 7.758}, "sites": [["La", "4a", 0.1125, 0, 0], ["V", "4a", 0.7482, 0, 0], ["V", "8c", 0.02, 0.3226, 0.4645], ["O", "4b", 0, 0.3672, 0.25], ["O", "8c", 0.0053, 0.186, 0.4776], ["O", "8c", 0.1349, 0.3883, 0.9361], ["O", "8c", 0.1414, 0.0221, 0.6696], ["O", "8c", 0.1799, 0.3704, 0.537]], "relaxed_in": "r²SCAN", "starting_structure": "a calculated one from the Alexandria database"}, "ground_state": {"method": "r²SCAN", "program": "dft", "energy_above_hull_meV_per_atom": 34, "magnetic_order": "none"}, "notes_on_the_results": {"notes": ["The bands have a gap of 2.96 eV, against a gap of 2.97 eV without spin–orbit coupling. r²SCAN puts empty f bands too low and filled ones too high, so these results would be unreliable if the narrow f bands of La lay near a band edge, which this calculation doesn't tell.", "Within 0.3 eV of their top, the valence bands have maxima at Γ (one valley) and at the zone-boundary point k = (0, 0, 0.5) (one valley, 0.02 eV lower). Here k is in the reciprocal axes of the conventional cell. Valleys with a barrier of under 15 meV between them count as one.", "The values without an axis are for grains of all orientations side by side. It can conduct under 5% as well along c as it does at best, so the coefficient there is of little use.", "The remaining notes are on the crystal's structure and ground state.", "Another structure of this formula, one from the Materials Project in space group P2_1/m, lies 19 meV per atom below the crystal."]}, "run_times": {"this_property": ["r²SCAN+SOC single point with band energies, 2 runs (26 atoms, 3×3×3 k-mesh): 36 s (bands at 24 k-points) and 96 s (bands at 68 k-points) on 16 vCPUs (AMD EPYC).", "BoltzTraP2, band interpolation and Boltzmann transport (26 atoms, 50 bands, 52 irreducible k-points): 7 s on 4 vCPUs (Intel Xeon).", "BoltzTraP2, band interpolation and search for valleys (26 atoms, 50 bands, 52 irreducible k-points): 2 s on 4 vCPUs (Intel Xeon).", "Together these used 36 vCPU-minutes."]}}